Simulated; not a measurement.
{"formula": "Mg16Al12S", "space_group": "R3m", "property": "orbital make-up of the electronic states", "method": {"name": "r²SCAN, with Löwdin's projections of the states", "program": "our DFT code", "known_error": "In our tests on 61 crystals, our DFT code and VASP agreed within 0.05 eV on a centre and 1 point on a share nine times in ten, but another choice of orbitals often changes a share by 10 to 60% of itself, and typically moves a centre by 0.1 eV, or by 0.3 for an early metal's d and 0.7 for a metal's p."}, "notes": ["Our DFT code projects the states on free atoms' orbitals, made orthogonal by Löwdin's method, and our own script averages over energy, so counts and shares are approximate.", "A shell's centre is the mean energy of the middle 80% of its filled states, over all its element's atoms, and its marks are the means around their 10% and 90% points. Its count includes its share of the bonds, so a formally empty shell has one too.", "Energies are from the Fermi level, and states are counted down to −17 eV. A shell may have gaps between its marks, so its centre is a mean and needn't be a level. Weight in a distant band can pull a mark far out, and the centre too.", "Densities of states are of both spins, and are converged to about 5%, except beside narrow peaks and in dips. Those at the Fermi level are averaged over about 0.1 eV, so beside a steep edge they take in its tail."], "caution": "Some of these results are doubtful; see the notes after them.", "structure": {"cell": {"a": 14.6, "c": 9.303}, "sites": [["Mg", "3a", 0, 0, 0], ["Mg", "9b", 0.094, 0.906, 0.4608], ["Mg", "9b", 0.116, 0.884, 0.8556], ["Mg", "9b", 0.1998, 0.8002, 0.0822], ["Mg", "18c", 0.0446, 0.3596, 0.331], ["Al", "9b", 0.2047, 0.7953, 0.5776], ["Al", "9b", 0.27, 0.73, 0.3544], ["Al", "18c", 0.1462, 0.48, 0.8124], ["S", "3a", 0, 0, 0.3699]], "relaxed_in": "r²SCAN", "starting_structure": "a calculated one from the Alexandria database"}, "values": {"filled_shells": {"Al 3p": {"electrons_per_atom": 3.0, "centre_eV": -3.12, "lower_mark_eV": -6.5, "upper_mark_eV": -0.7}, "S 3p": {"electrons_per_atom": 5.1, "centre_eV": -3.46, "lower_mark_eV": -5.8, "upper_mark_eV": -1.0}}, "states_at_the_fermi_level_per_eV_per_atom": 0.34, "mean_states_per_eV_per_atom_in_ranges_from_the_fermi_level": {"−1.5 to 0 eV": 0.36, "−0.3 to 0 eV": 0.32, "0 to 0.3 eV": 0.34, "0 to 1.5 eV": 0.39}, "shares_at_the_fermi_level_percent": {"Al 3p": 44, "S 3p": 3, "the rest": 53}, "states_at_the_fermi_level_per_eV_per_atom_of_its_element": {"Al 3p": 0.36, "S 3p": 0.31}}, "ground_state": {"method": "r²SCAN", "program": "our DFT code", "energy_above_hull_meV_per_atom": 103, "magnetic_order": "none"}, "notes_on_the_results": {"notes": ["Within 1.5 eV of the Fermi level the density of states, per eV and atom and averaged over about 0.1 eV, is highest (0.43) at +1.45 eV. Within 1.5 eV of the Fermi level it is lowest (0.30) at −0.85 eV.", "The rest of the states lies in shells that aren't named, such as most elements' outer s, or in no orbital, as between the atoms. At the Fermi level it is so large that the named shells are a poor description. Most metals' empty p shells aren't projected on, so their neighbours' counts and shares take in part of that weight."]}, "run_times": {"this_property": ["Our DFT code, r²SCAN single point with density of states (29 atoms, 5×5×5 k-mesh, 9×9×9 k-mesh for the density of states): 3.4 min on 16 vCPUs (Intel Xeon)."]}}